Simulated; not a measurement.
{"material": "Zn0.67Mg0.33O with Y on 4.17% of the cation sites and compensating vacancies on 2.08% of the cation sites, stress-free", "wanted": "its permittivity, stiffness and piezoelectric constants", "series": ["Zn0.67Mg0.33O with 2 X on cation sites and 1 cation vacancy, in a cell of 48 formula units, stress-free: the element X changes", "Zn0.67Mg0.33O with 2n Y on cation sites and n cation vacancies, in a cell of 48 formula units, stress-free: the number n changes"], "method": "Plane-wave PAW DFT in our DFT code, at 0 K, in a neutral periodic cell of 48 formula units, Zn29Mg16Y2O48, with a smooth cutoff centred at 570 eV (510 in HSE06). Structures were searched with the learned potential PET-MAD, and relaxed on the forces of r²SCAN+rVV10. The cations are in one fixed quasi-random arrangement. Vacancies and guest anions are on the lowest sites that a search of the stress-free phase found. The cell's a and c are relaxed, and it keeps its hexagonal shape. Values in r²SCAN, PBEsol, LDA and HSE06 are each relaxed again in that functional, on its own lattice. Gaps are between the last filled and the first empty level on four k-points that include Γ, after a search for lower electronic states. Optical permittivities and Born charges are by perturbation theory, on k-points that our DFT code refines. The ions' harmonic response, the stiffness and the Berry phases are by finite differences on a shifted 2×2×2 k-mesh, and in HSE06 on those four points.", "definitions": "Permittivities are relative and at fixed strain, stiffnesses are at fixed field, and piezoelectric constants are the proper ones. All are those of one domain, with no part from moving walls, hopping defects or a change of phase. Axis 3 is c, from a cation to the anion that it bonds along c, and the tensors are averaged about it. d33f = e33/C33 and e31f = e31 − e33·C13/C33 are a clamped film's, kt² = e33²/(e33² + ε₀·ε33·C33), and the sound speed is the longitudinal one at open circuit. The effective polar frequency is that at which one vibration with all the Born charges' strength would give the ions' part of the permittivity. The shifts are means along axis 3, for a field or a strain along it, and linearity is tested only there. Coordinations are Hoppe's effective ones.", "known_errors": ["Mean errors of r²SCAN+rVV10 against measurements at room temperature, with marks that were set beforehand: undoped wurtzites' stiffness, 5% on 15 values (mark 10%); undoped wurtzites' piezoelectric constants, 17% on 6 values (mark 20%); undoped wurtzites' static permittivity, 8% on 5 values (mark 15%); d33 in wurtzite alloys other than AlScN, 57% on 4 values (mark 30%), which misses; their gain in d33, 37% on 6 changes with doping (mark 50%); wurtzites' optical permittivity, 12% on 11 values (mark 10%) and 37% on 5 changes with doping (mark 50%), which misses.", "For ZnO and its alloys alone, the sizes were off by these amounts: static permittivity +12 to +18% (2 values); constants e +9 to +43% (3 values); constants d +71 to +122% (2 values); stiffness −19 to +14% (5 values); optical permittivity +13 to +20% (7 values).", "Most alloys' measured values are films' or resonators', and laboratories differ by up to about half, so that error may not all be the method's. Strained films, GaN's piezoelectric constants and hosts other than AlN, GaN and ZnO weren't checked against measurements.", "Against denser k-meshes, in three alloys, the semilocal permittivities, stiffnesses and e33 moved by 0.2% at most, and the shears' e by under 2%.", "In 8 polar cells VASP, along our DFT code's patterns of shifts, differed on average by 12.6% in the ions' part of ε33, 1.2% in e33 and 0.3% in C33.", "In 12 nitride alloys, the standard deviation between two or three quasi-random arrangements was 0 to 8% in e33, 1 to 12% in d33f and 0 to 5% in ε33."], "phases": {"wurtzite": {"static_permittivity_33": {"r²SCAN+rVV10": 9.41, "r²SCAN": 9.53, "PBEsol": 10.23, "LDA": 9.63, "HSE06": 9.33}, "static_permittivity_11": {"r²SCAN+rVV10": 7.35, "r²SCAN": 7.41, "PBEsol": 8.0, "LDA": 7.62, "HSE06": 7.13}, "optical_permittivity_33": {"r²SCAN+rVV10": 3.68, "r²SCAN": 3.65, "PBEsol": 4.11, "LDA": 4.02, "HSE06": 3.37}, "optical_permittivity_11": {"r²SCAN+rVV10": 3.62, "r²SCAN": 3.59, "PBEsol": 4.01, "LDA": 3.94, "HSE06": 3.31}, "e33_C_per_m2": {"r²SCAN+rVV10": 1.69, "r²SCAN": 1.61, "PBEsol": 1.61, "LDA": 1.68, "HSE06": 1.54}, "e31_C_per_m2": {"r²SCAN+rVV10": -0.57, "r²SCAN": -0.54, "PBEsol": -0.54, "LDA": -0.58, "HSE06": -0.5}, "e15_C_per_m2": {"r²SCAN+rVV10": -0.41, "r²SCAN": -0.39, "PBEsol": -0.39, "LDA": -0.42, "HSE06": -0.36}, "d33_pm_per_V": {"r²SCAN+rVV10": 21.4, "r²SCAN": 19.2, "PBEsol": 20.2, "LDA": 20.3, "HSE06": 17.0}, "d31_pm_per_V": {"r²SCAN+rVV10": -8.8, "r²SCAN": -7.9, "PBEsol": -8.4, "LDA": -8.5, "HSE06": -6.8}, "d15_pm_per_V": {"r²SCAN+rVV10": -9.5, "r²SCAN": -8.9, "PBEsol": -9.7, "LDA": -10.0, "HSE06": -7.6}, "d33f_pm_per_V": {"r²SCAN+rVV10": 10.36, "r²SCAN": 9.79, "PBEsol": 10.19, "LDA": 9.83, "HSE06": 9.28}, "e31f_C_per_m2": {"r²SCAN+rVV10": -1.63, "r²SCAN": -1.5, "PBEsol": -1.51, "LDA": -1.62, "HSE06": -1.37}, "thickness_coupling_kt2_percent": {"r²SCAN+rVV10": 17.3, "r²SCAN": 15.8, "PBEsol": 15.3, "LDA": 16.3, "HSE06": 14.8}, "C33_GPa": {"r²SCAN+rVV10": 163, "r²SCAN": 165, "PBEsol": 158, "LDA": 171, "HSE06": 166}, "C11_GPa": {"r²SCAN+rVV10": 193, "r²SCAN": 192, "PBEsol": 184, "LDA": 198, "HSE06": 196}, "C12_GPa": {"r²SCAN+rVV10": 119, "r²SCAN": 115, "PBEsol": 111, "LDA": 123, "HSE06": 111}, "C13_GPa": {"r²SCAN+rVV10": 102, "r²SCAN": 98, "PBEsol": 95, "LDA": 106, "HSE06": 94}, "C44_GPa": {"r²SCAN+rVV10": 43, "r²SCAN": 44, "PBEsol": 41, "LDA": 42, "HSE06": 47}, "sound_speed_along_c_km_per_s": {"r²SCAN+rVV10": 6.46, "r²SCAN": 6.47, "PBEsol": 6.33, "LDA": 6.5, "HSE06": 6.48}, "gap_eV": {"r²SCAN+rVV10": 1.94, "r²SCAN": 1.95, "PBEsol": 1.37, "LDA": 1.52, "HSE06": 3.06}, "lattice_constants_A": {"r²SCAN+rVV10": [3.284, 5.08], "r²SCAN": [3.292, 5.103], "PBEsol": [3.289, 5.106], "LDA": [3.249, 5.042], "HSE06": [3.299, 5.116]}, "what_explains_them_in_r²SCAN+rVV10": {"c_over_a": 1.547, "mean_u": 0.3967, "least_and_most_buckling_of_a_column_A": [0.05, 0.57], "volume_per_cation_site_A3": 23.73, "density_g_per_cm3": 4.71, "by_element": {"Zn": {"coordination": 4.0, "bond_A": 1.972, "bader_charge_e": 1.28, "born_charge_11_33_e": [2.01, 2.05], "shift_against_O_pm_per_MV_per_cm": 0.34, "shift_against_O_pm_per_percent_of_strain": 1.45}, "Mg": {"coordination": 4.0, "bond_A": 1.969, "bader_charge_e": 1.74, "born_charge_11_33_e": [1.88, 1.98], "shift_against_O_pm_per_MV_per_cm": 0.32, "shift_against_O_pm_per_percent_of_strain": 1.61}, "Y": {"coordination": 4.3, "bond_A": 2.172, "bader_charge_e": 2.17, "born_charge_11_33_e": [3.32, 3.66], "shift_against_O_pm_per_MV_per_cm": 0.75, "shift_against_O_pm_per_percent_of_strain": 1.6}, "O": {"coordination": 3.9, "bond_A": 1.976, "bader_charge_e": -1.44, "born_charge_11_33_e": [-1.98, -2.05]}}, "largest_shear_stress_that_the_held_shape_leaves_GPa": 0.3, "vacancies'_and_guest_anions'_sites": [{"what": "cation vacancy", "bonded_sites": ["O", "O", "O", "O"], "nearest_dopant_A": 3.2}], "effective_polar_frequency_11_33_per_cm": [435, 364], "ions'_part_of_the_permittivity_33": {"linear": 5.73, "between fields of ±1 MV/cm": 5.73}, "with_the_ions_clamped": {"e33_C_per_m2": -0.42, "C33_GPa": 274}, "ions'_part_of_e33_C_per_m2": {"linear": 2.11, "between strains of ±0.5%": 2.11}}}}, "changes": {"from": "ZnO with Mg on 33.3% of the cation sites, stress-free", "the wurtzite phase's static permittivity along c": {"r²SCAN+rVV10": 1.19, "r²SCAN": 1.21, "PBEsol": 1.21, "LDA": 1.14, "HSE06": 1.27, "methods_agree_on_the_sign": "yes"}, "the wurtzite phase's e33, in C/m²": {"r²SCAN+rVV10": 0.24, "r²SCAN": 0.22, "PBEsol": 0.23, "LDA": 0.23, "HSE06": 0.23, "methods_agree_on_the_sign": "yes"}, "the wurtzite phase's d33 with its plane clamped, in pm/V": {"r²SCAN+rVV10": 3.01, "r²SCAN": 2.75, "PBEsol": 2.93, "LDA": 2.81, "HSE06": 2.63, "methods_agree_on_the_sign": "yes"}, "the wurtzite phase's thickness coupling kt², in %": {"r²SCAN+rVV10": 4.5, "r²SCAN": 4.1, "PBEsol": 4.1, "LDA": 4.4, "HSE06": 3.9, "methods_agree_on_the_sign": "yes"}, "the wurtzite phase's C33, in GPa": {"r²SCAN+rVV10": -34, "r²SCAN": -32, "PBEsol": -32, "LDA": -35, "HSE06": -32, "methods_agree_on_the_sign": "yes"}}, "r²SCAN+rVV10_structure_of_the_wurtzite_phase": {"cell_A": [[9.853, 0.0, 0.0], [0.0, 11.377, 0.0], [0.0, 0.0, 10.161]], "fractional_positions": {"Zn": "0.9991 0.9990 0.0019; 0.1714 0.2428 0.0000; 0.9997 0.1618 0.2468; 0.0008 0.9958 0.4991; 0.1609 0.2555 0.4979; 0.0043 0.1604 0.7531; 0.1839 0.4142 0.7589; 0.1706 0.9214 0.2550; 0.0061 0.6802 0.7663; 0.1707 0.9216 0.7541; 0.3347 0.1680 0.2590; 0.4994 0.4175 0.2500; 0.4979 0.2529 0.5014; 0.3401 0.5018 0.0058; 0.4987 0.7505 0.0016; 0.5004 0.9167 0.2514; 0.4973 0.7494 0.5026; 0.4965 0.9163 0.7544; 0.8316 0.2518 0.0003; 0.6612 0.1658 0.2479; 0.6607 0.9973 0.5037; 0.8287 0.2323 0.4905; 0.6635 0.1648 0.7534; 0.6727 0.4953 0.0031; 0.8268 0.9202 0.2562; 0.6546 0.5044 0.4903; 0.8306 0.7500 0.5095; 0.6611 0.6712 0.7559; 0.8333 0.9210 0.7500", "Mg": "0.1667 0.4068 0.2437; 0.0019 0.4937 0.9747; 0.1747 0.7559 0.9987; 0.1644 0.7522 0.5098; 0.3347 0.0036 0.0030; 0.4988 0.2528 0.9992; 0.3337 0.0000 0.5015; 0.3339 0.1688 0.7459; 0.5006 0.4202 0.7512; 0.3392 0.6686 0.2568; 0.3222 0.4975 0.4980; 0.3343 0.6644 0.7507; 0.6666 0.0016 0.9990; 0.8348 0.4075 0.2672; 0.8274 0.7557 0.9953; 0.6602 0.6675 0.2484", "Y": "0.9985 0.6617 0.2414; 0.8503 0.4213 0.6957", "O": "0.9982 0.9935 0.1974; 0.1675 0.2398 0.1937; 0.0003 0.1608 0.4423; 0.1728 0.4095 0.4326; 0.0022 0.9963 0.6948; 0.1643 0.2511 0.6968; 0.9990 0.1658 0.9474; 0.1791 0.4101 0.9569; 0.9946 0.4804 0.1806; 0.1820 0.7561 0.1930; 0.9973 0.6867 0.4464; 0.1697 0.9166 0.4487; 0.0235 0.5130 0.7594; 0.1712 0.7546 0.7044; 0.0010 0.6733 0.9744; 0.1692 0.9212 0.9486; 0.3359 0.0028 0.1972; 0.4972 0.2521 0.1931; 0.3326 0.1655 0.4534; 0.4928 0.4176 0.4447; 0.3351 0.0027 0.6951; 0.5018 0.2540 0.6983; 0.3384 0.1655 0.9395; 0.5036 0.4183 0.9450; 0.3321 0.5037 0.2002; 0.4986 0.7510 0.1963; 0.3290 0.6672 0.4504; 0.4968 0.9147 0.4462; 0.3381 0.5010 0.6923; 0.4975 0.7517 0.6974; 0.3344 0.6665 0.9440; 0.4994 0.9173 0.9490; 0.6639 0.0007 0.1925; 0.8311 0.2459 0.1975; 0.6565 0.1611 0.4428; 0.8168 0.4051 0.4647; 0.6633 0.9983 0.6990; 0.8351 0.2310 0.6890; 0.6643 0.1673 0.9477; 0.8283 0.4115 0.9266; 0.6734 0.4987 0.2016; 0.8173 0.7569 0.1895; 0.6651 0.6704 0.4425; 0.8285 0.9179 0.4505; 0.6569 0.5101 0.6894; 0.8337 0.7496 0.7076; 0.6654 0.6646 0.9504; 0.8319 0.9203 0.9444"}}, "run_times": ["one phase's search with PET-MAD, and its r²SCAN+rVV10 relaxations in our DFT code, 2 runs (95 atoms): 226 to 288 s each on 8 vCPUs (AMD EPYC, Intel Xeon).", "r²SCAN+rVV10 relaxations and responses to fields and strains, for 1 phase, in our DFT code (95 atoms): 9,954 s on 16 vCPUs (Intel Xeon).", "the phases relaxed again in r²SCAN, in our DFT code, with steps from PET-MAD (95 atoms): 40 s on 8 vCPUs (AMD EPYC).", "r²SCAN relaxations and responses to fields and strains, for 1 phase, in our DFT code (95 atoms): 2,129 s on 16 vCPUs (AMD EPYC).", "the phases relaxed again in PBEsol, in our DFT code, with steps from PET-MAD (95 atoms): 97 s on 8 vCPUs (AMD EPYC 9755).", "PBEsol relaxations and responses to fields and strains, for 1 phase, in our DFT code (95 atoms): 2,581 s on 16 vCPUs (AMD EPYC).", "the phases relaxed again in LDA, in our DFT code, with steps from PET-MAD (95 atoms): 50 s on 8 vCPUs (AMD EPYC).", "LDA relaxations and responses to fields and strains, for 1 phase, in our DFT code (95 atoms): 3,578 s on 16 vCPUs (Intel Xeon).", "HSE06 relaxations and responses to fields and strains, for 1 phase, in our DFT code (95 atoms): 8,965 s on 16 vCPUs (AMD EPYC)."]}